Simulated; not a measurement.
{"formula": "GeSb2Se4", "space_group": "R3m", "property": "spin–orbit splittings at the band edges", "method": {"name": "r²SCAN with spin–orbit coupling", "program": "dft", "known_error": "In our tests on 11 semiconductors with no atom heavier than tellurium, r²SCAN's split-off energies were typically 5% under the measured ones (in Carrier and Wei, arXiv:cond-mat/0403409), while its gaps are usually too narrow, and its spin splittings have had only one test against measurement (Sakano et al., arXiv:1205.3005)."}, "notes": ["The bands, and so the gap, were made self-consistent with spin–orbit coupling, with no atom moved.", "The remaining notes are on the crystal's structure and ground state.", "With spin–orbit coupling a gap in r²SCAN+rVV10 is usually too narrow, so it needn't be nearer the real one than the gap without."], "caution": "The crystal's structure or ground state is in some doubt; see the notes after the results.", "structure": {"cell": {"a": 3.984, "c": 39.619}, "sites": [["Ge", "3a", 0, 0, 0], ["Sb", "3a", 0, 0, 0.1416], ["Sb", "3a", 0, 0, 0.5708], ["Se", "3a", 0, 0, 0.2777], ["Se", "3a", 0, 0, 0.4358], ["Se", "3a", 0, 0, 0.6987], ["Se", "3a", 0, 0, 0.8572]], "relaxed_in": "r²SCAN+rVV10", "starting_structure": "a calculated one, made by putting other elements into a structure from the Materials Project or the Crystallography Open Database and relaxing it with the learned potential PET-OMat"}, "values": {"r²SCAN_gap_without_the_coupling_eV": 0.27, "r²SCAN_gap_with_the_coupling_eV": 0.0}, "ground_state": {"method": "r²SCAN+rVV10", "program": "dft", "energy_above_hull_meV_per_atom": 45, "magnetic_order": "none"}, "notes_on_the_results": {"notes": ["With the coupling any gap is under 0.05 eV in this functional, so there are no band edges to tell of.", "HSE06 with the coupling keeps a gap, of 0.08 eV.", "The remaining notes are on the crystal's structure and ground state.", "Another structure of this formula, one from OQMD in space group R-3m, lies 15 meV per atom below the crystal.", "In r²SCAN+rVV10, a gap as narrow as this crystal's is often half the real one, or less."]}, "run_times": {"this_property": ["r²SCAN single point, 2 runs (7 atoms): 4 s (64 k-points) and 10 s (256 k-points) on 4 vCPUs (AMD EPYC).", "r²SCAN single point with band energies, 6 runs (7 atoms, 128 k-points): from 9 s (bands at 15 k-points) to 20 s (bands at 89 k-points) on 4 vCPUs (AMD EPYC), summing to 74 s.", "r²SCAN+SOC single point with band energies (7 atoms, 100 k-points, with a search for the band edges over many further k-points): 87 s on 16 vCPUs (AMD EPYC).", "Together these used 29 vCPU-minutes."]}}